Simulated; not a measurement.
{"defect": "In in place of Al", "place": "2.3 Å into the amorphous Al₂O₃ from interface 2, amorphous InGa₃Zn₂O₈ over amorphous Al₂O₃", "stack": "amorphous Al₂O₃ on amorphous InGa₃Zn₂O₈", "series": ["In on the Al site of amorphous Al₂O₃ in a stack of amorphous Al₂O₃ on amorphous InGa₃Zn₂O₈, by its depth at interface 2, amorphous InGa₃Zn₂O₈ over amorphous Al₂O₃"], "model": "The clean cell has 270 atoms and is 11.0 × 11.0 Å in the plane. It repeats 14 Å of amorphous InGa₃Zn₂O₈ and 11 Å of amorphous Al₂O₃, with no vacuum. The periodic stack has 14 Å of amorphous InGa₃Zn₂O₈ and 11 Å of amorphous Al₂O₃, with two abrupt interfaces and no hydrogen. Both glasses were melted and quenched together, with walls to keep their cations from mixing, on the learned potential NEP89, and then annealed on the learned potential PET-MAD, while a restraint kept the layers from polarising along the normal. This one was chosen from 8 that r²SCAN relaxed, by their energies, gaps, built-in fields and odd coordinations. It was quenched as InGaZnO₄, and Ga then replaced half of the In, evenly in depth and on the sites with fewer neighbours. r²SCAN aged it by keeping whichever of 1022 local disturbances lowered it, and relaxed its atoms and its period at a fixed area. The glass rearranged on that replacement, with atoms moving by up to 2.2 Å, so a site may have other neighbours than in the InGaZnO₄ stack. It is one model of many possible local structures.", "method": "Plane-wave PAW DFT in our DFT code, with waves that fade out about a cutoff of 510 eV and end at 561, the one k-point (¼, ¼, ¼) and 0.01 eV of Gaussian smearing. The meta-GGA r²SCAN and the screened hybrid HSE06 each relaxed all the atoms, at a fixed lattice. The learned potential PET-MAD, which knows no charge, relaxed 50 starts near this site and proposed 14 forms. Rough neutral single points, and then the relaxed states' orbitals, suggested which charges could be stable with the Fermi level between about 0.1 and 4.5 eV on HSE06's scale below. No charge past ±4 was tried, nor past ±2 in a cell that differs from the clean one only by an O atom or an added H. r²SCAN relaxed the likeliest forms, and some that were built by rule, with the charge +2, +1, 0 or −1. In each charge that it held, it also relaxed any new form among the lowest two that another learned potential found from those forms and 32 or more distortions. That search had two rounds, whose starts and forms are counted together, repeats included. The second had more and other distortions, and handed up to twice as many forms to r²SCAN. HSE06 relaxed the lowest of them and further starts, with the charge +2, +1, 0 or −1. Each charge's lowest state was then solved again, in every functional, with a free spin and a search for lower electronic states. A charge counts only if it stays at the defect. Its periodic images are removed by this study's own solution of Komsa and Pasquarello's model, with a Gaussian charge and a fitted dipole between layers of calculated permittivity, lined up at the far atoms. As a check, HSE06 relaxed each state again in a cell of twice the area, without that search. A layer's band edges are calculated apart, in the same functional on a k-mesh, and lined up by the potential at its inner atoms. They are the bulk material's, and lack a thin layer's confinement, though a monolayer's are those of the lone sheet. A crystal's have r²SCAN's shift from spin–orbit coupling, which nothing else has, and a glass's lie in the tails of its bands. No energy has vibrations or temperature.", "known_errors": "Against 10 measured levels of dangling bonds at Si and SiC under SiO₂, HSE06 was 0.58 eV off on average (28% of the gap). That failed our check, as it did no better between like cases than predicting no change. On Si its +1/0 levels were on average 0.31 eV too low (28%), and its 0/−1 levels 0.13 eV too high (12%). On SiC those of a C adatom over a second-layer C, which may not be the measured centre, were 2.01 eV too high (62%). Against 46 measured levels of main-group defects in bulk crystals, placed in the middle of such stacks' channels, HSE06 gave a value for 43, and was 0.13 eV off on average (7% of the gap). That missed our marks, but beat predicting no change between like cases. Against 24 measured levels of transition metals placed likewise, HSE06 was 0.18 eV off on average (13% of the gap). That passed our check. Against 9 measured levels in insulators, which are less surely assigned, HSE06 gave a value for 7, and was 0.54 eV off on average (8% of the insulator's calculated gap), mostly too low. That missed our marks, but beat predicting no change between like cases. Against 36 measured valence offsets at insulators, HSE06 was 0.73 eV off on average (36% of their size), mostly too low. That missed our marks, but beat predicting no change between like cases. HSE06's isotropic hyperfine couplings were a median of 22% from 9 measured ones. That missed our marks, but beat predicting no change between like cases. A 4×4 k-mesh moved r²SCAN's formation energies of seven defects by up to 0.03 eV (about 1%) in a stack on Si that is 12 Å wide, and a Si vacancy's by 0.18 eV (about 5%) in one of 11 Å. The search for forms had one round unless the method says two, and it can miss a lower one, above all in a glass. After one round, a harder search put some charge over 0.1 eV lower in r²SCAN in 18 of 70 random defects, by 0.55 eV on average (19% of those formation energies) and up to 1.3. After two, a third round did so in 8 of 50 others, by 0.47 eV on average (23% of those formation energies) and up to 1.0. A state with fewer than two unpaired electrons had our DFT code's light search for lower electronic states, and its standard one lowered none of 180 such states. In 139 defects, VASP's r²SCAN levels on the same structures differed by 0.02 eV on average (0.8% of the first layer's HSE06 gap).", "notes": ["In HSE06's charge +2 the stack's own anions have bonded to each other (O73–O135), which takes two holes. A level that makes such a bond may be the stack's own, and the search reaches it beside only some defects.", "The defect may have further levels in its own layer's wider gap, since a charge whose orbital lies in the bands of amorphous InGa₃Zn₂O₈ can't be kept on it here.", "A level within about 1 eV of an edge of amorphous Al₂O₃ may be that of a carrier which the glass traps by itself, beside the defect.", "In HSE06 the valence band of amorphous Al₂O₃ reaches into the gap of amorphous InGa₃Zn₂O₈, to 0.34 eV, so a level or a Fermi level under that lies in that band."], "conventions": "Edges, levels and orbitals count from each functional's own valence edge of amorphous InGa₃Zn₂O₈, where that layer comes nearest to the defect. A formation energy has the Fermi level there, and exchanges atoms with tetragonal In and fcc Al. A solid element has its r²SCAN structure, a dense k-mesh, and no spin unless it's Cr, Mn, Fe, Co or Ni. A hybrid's energy for a metal is a doubtful zero, as the program often warned there of an unstable state, and its search lowered Co and Ni by 0.1 to 0.3 eV an atom. Atoms keep their numbers in the clean stack. The near atoms' places count from the defect's centre, with z across the layers. Each is at its periodic image nearest that, so a bond may cross the cell's edge. An IAO charge is an atom's charge in our DFT code's intrinsic atomic orbitals. A distortion includes any shift of whole layers against each other, which so small a cell can exaggerate.", "the_site_in_the_clean_stack_in_HSE06": {"atoms": [{"atom": "Al160", "bonds_angstrom": ["O 1.689", "O 1.777", "O 1.778", "O 1.824"], "bond_angles_degrees": [103.1, 104.1, 105.7, 105.8, 116.3, 120.2], "iao_charge": 1.34}]}, "band_edges_eV": {"HSE06": {"amorphous InGa₃Zn₂O₈": {"valence": 0.0, "conduction": 2.86}, "amorphous Al₂O₃": {"valence": 0.34, "conduction": 5.77}}, "HISS": {"amorphous InGa₃Zn₂O₈": {"valence": 0.0, "conduction": 3.81}, "amorphous Al₂O₃": {"valence": 0.3, "conduction": 6.8}}, "TASK": {"amorphous InGa₃Zn₂O₈": {"valence": 0.0, "conduction": 2.71}, "amorphous Al₂O₃": {"valence": 0.23, "conduction": 6.35}}, "r²SCAN": {"amorphous InGa₃Zn₂O₈": {"valence": 0.0, "conduction": 1.71}, "amorphous Al₂O₃": {"valence": 0.3, "conduction": 4.67}}}, "lowest held charges as the Fermi level rises through the gap of amorphous InGa₃Zn₂O₈": {"HSE06": ["+2", "0"], "HISS": ["+2", "0"], "TASK": ["+2", "0"], "r²SCAN": ["+2", "0"]}, "charge_transition_levels": [{"charges": "+2/+1", "eV": {"HSE06": 1.4, "HISS": 1.87, "TASK": 0.35, "r²SCAN": 0.34}, "against amorphous InGa₃Zn₂O₈": {"in the gap": ["HSE06", "HISS", "TASK", "r²SCAN"]}, "in_HSE06": {"both_charges_can_be_the_lowest": false, "note": "The two charges differ in their bonds, so the distortion and any relaxation energy include that rebonding, which may have a barrier.", "from the edges of amorphous InGa₃Zn₂O₈, eV": {"over_valence": 1.4, "under_conduction": 1.46}, "from the edges of amorphous Al₂O₃, eV": {"over_valence": 1.06, "under_conduction": 4.38}, "eV in a cell of twice the area": 1.4}}, {"charges": "+2/0", "eV": {"HSE06": 1.25, "HISS": 1.72, "TASK": 0.24, "r²SCAN": 0.33}, "against amorphous InGa₃Zn₂O₈": {"in the gap": ["HSE06", "HISS", "TASK", "r²SCAN"]}, "in_HSE06": {"both_charges_can_be_the_lowest": true, "mass_weighted_distortion_angstrom_root_u": 12.9, "note": "The two charges differ in their bonds, so the distortion and any relaxation energy include that rebonding, which may have a barrier.", "from the edges of amorphous InGa₃Zn₂O₈, eV": {"over_valence": 1.25, "under_conduction": 1.61}, "from the edges of amorphous Al₂O₃, eV": {"over_valence": 0.92, "under_conduction": 4.52}, "eV in a cell of twice the area": 1.21}}, {"charges": "+1/0", "eV": {"HSE06": 1.11, "HISS": 1.56, "TASK": 0.14, "r²SCAN": 0.32}, "against amorphous InGa₃Zn₂O₈": {"in the gap": ["HSE06", "HISS", "TASK", "r²SCAN"]}, "in_HSE06": {"both_charges_can_be_the_lowest": false, "mass_weighted_distortion_angstrom_root_u": 8.6, "note": "The two charges differ in their bonds, so the distortion and any relaxation energy include that rebonding, which may have a barrier.", "from the edges of amorphous InGa₃Zn₂O₈, eV": {"over_valence": 1.11, "under_conduction": 1.75}, "from the edges of amorphous Al₂O₃, eV": {"over_valence": 0.78, "under_conduction": 4.66}, "at the fixed atoms of charge +1": {"vertical_level_eV": 3.03, "relaxation_energy_eV": 1.92}, "eV in a cell of twice the area": 1.02}}], "U = E(q+1) + E(q−1) − 2E(q), in eV, by q": {"+1": {"HSE06": -0.28, "HISS": -0.31, "TASK": -0.21, "r²SCAN": -0.02}}, "charge_states": [{"charge": "+2", "formation_energy_eV": {"HSE06": 1.92, "HISS": 1.08, "r²SCAN": 3.53}, "in_HSE06": {"net_spin_moment_mu_B": 0, "atoms": [{"atom": "In271", "bonds_angstrom": {"O244": 2.017, "O194": 2.042, "O73": 2.147, "O89": 2.269, "O236": 2.332}, "iao_charge": 1.33}, {"atom": "Zn49", "bonds_angstrom": {"O109": 1.88, "O94": 1.984, "O63": 2.005, "O88": 2.167}, "bond_angles_degrees": [74.6, 83.9, 114.4, 115.3, 118.4, 126.9], "iao_charge": 1.54, "iao_charge_in_the_clean_stack": 1.54}, {"atom": "O80", "bonds_angstrom": {"Ga32": 1.848, "Al148": 1.922, "In26": 2.105}, "bond_angles_degrees": [98.8, 101.5, 120.2], "iao_charge": -0.88, "iao_charge_in_the_clean_stack": -0.93}, {"atom": "O82", "bonds_angstrom": {"Al172": 1.887, "Al153": 1.9, "Al171": 2.072, "Al176": 2.209}, "bond_angles_degrees": [86.3, 90.7, 93.3, 96.4, 96.5, 172.8], "iao_charge": -0.87, "iao_charge_in_the_clean_stack": -0.87}, {"atom": "Al149", "bonds_angstrom": {"O105": 1.738, "O134": 1.756, "O204": 1.761, "O130": 1.791}, "bond_angles_degrees": [93.2, 93.4, 114.2, 116.3, 117.0, 118.0], "iao_charge": 1.3, "iao_charge_in_the_clean_stack": 1.29}, {"atom": "Al161", "bonds_angstrom": {"O244": 1.771, "O71": 1.781, "O217": 1.787, "O79": 1.798}, "bond_angles_degrees": [90.4, 97.9, 104.2, 105.7, 106.5, 145.1], "iao_charge": 1.36, "iao_charge_in_the_clean_stack": 1.34}, {"atom": "O255", "bonds_angstrom": {"Al191": 1.741, "Al175": 1.77}, "bond_angles_degrees": [118.1], "iao_charge": -0.91, "iao_charge_in_the_clean_stack": -0.88}, {"atom": "Al162", "bonds_angstrom": {"O222": 1.747, "O207": 1.8, "O123": 1.825, "O212": 1.829}, "bond_angles_degrees": [83.2, 89.9, 114.3, 115.4, 122.4, 134.0], "iao_charge": 1.35, "iao_charge_in_the_clean_stack": 1.33}], "new_bonds_angstrom": {"Ga34–O231": 2.22, "Zn49–O88": 2.17, "O67–Al181": 2.05, "O73–O135": 1.45, "O73–In271": 2.15, "O89–In271": 2.27, "Al165–O269": 2.05, "O194–In271": 2.04, "O236–In271": 2.33, "O244–In271": 2.02}, "broken_bonds_angstrom": {"Zn49–O80": 2.5, "O82–Al149": 2.59, "Al161–O255": 2.61, "Al162–O269": 2.69}, "largest_move_of_a_host_atom_angstrom": {"within 5 Å": 1.06, "beyond": 0.51}, "included_correction_for_periodic_images_eV": 0.23, "near_atoms_angstrom": {"In271": [0.13, 0.08, 0.05], "O244": [0.83, -1.27, -1.28], "O73": [-1.63, 0.69, 1.12], "O194": [1.13, 1.34, 1.3], "O89": [-0.02, -1.44, 1.72], "O236": [-0.15, 2.08, -1.13], "O255": [-2.26, -1.11, -1.35], "Al161": [-0.09, -1.3, -2.79], "O217": [-0.5, 0.42, -3.09], "O222": [3.17, 0.24, -0.36], "Al177": [2.72, 1.6, 0.57], "Al151": [-1.61, 1.71, -2.35], "Al166": [-2.41, 2.26, 0.62], "Al165": [2.55, -1.95, -0.99], "Al181": [0.13, 2.42, 2.34], "O97": [2.64, -2.05, 0.88], "Ga5": [-1.22, -0.93, 3.18], "Al191": [-2.46, -2.52, -0.35], "O71": [-0.63, -2.98, -2.99], "O212": [3.32, -1.18, -2.45], "Al175": [-3.68, -0.47, -2.19], "O79": [1.11, -1.26, -4.12], "Al162": [4.32, 0.14, -1.68], "Ga32": [-3.5, 1.26, 3.33], "O123": [-4.93, 0.29, -1.2], "In26": [4.26, 0.16, 3.5], "O207": [4.64, 1.71, -2.5], "Al148": [5.44, 2.47, 1.76], "O80": [-5.29, 1.68, 3.49], "O94": [4.66, 3.97, 2.57], "O109": [-3.35, 4.19, 3.99], "Al176": [-5.29, -1.65, -4.81], "Zn49": [-5.22, 4.08, 4.2], "Al171": [3.38, -2.41, -6.73], "O88": [4.73, -5.03, 4.1], "Al153": [-4.0, -0.86, -7.18], "O63": [4.77, 3.85, 5.91], "O82": [5.31, -1.71, -6.98], "O134": [3.0, -1.99, -8.52], "Al172": [-5.07, -3.47, -7.26], "Al149": [4.5, -1.94, -9.43], "O204": [-5.26, -3.12, -9.03], "O105": [5.03, -0.33, -9.83], "O130": [4.41, -2.44, -11.14]}}, "change of HSE06's formation energy in a cell of twice the area, eV": 0.01, "higher_forms_without_the_electronic_search": {"r²SCAN": [{"eV_higher": 0.72, "net_spin_moment_mu_B": 0, "new_bonds_angstrom": {"Ga34–O231": 2.3, "O67–Al181": 2.02, "O73–O236": 1.48, "O73–In271": 2.19, "O89–In271": 2.1, "O97–In271": 2.46, "O135–Al166": 2.03, "Al165–O269": 1.93, "O194–In271": 2.05, "O222–In271": 2.33, "O244–In271": 2.02}, "broken_bonds_angstrom": {"Al161–O255": 2.44, "Al162–O269": 2.92, "Al165–O222": 2.8}}]}}, {"charge": "+1", "formation_energy_eV": {"HSE06": 3.31, "HISS": 2.95, "r²SCAN": 3.87}, "in_HSE06": {"net_spin_moment_mu_B": 1, "atoms": [{"atom": "In271", "bonds_angstrom": {"O244": 2.002, "O194": 2.035, "O73": 2.039, "O89": 2.214}, "bond_angles_degrees": [83.1, 90.7, 94.8, 98.1, 120.9, 144.1], "iao_charge": 1.32}, {"atom": "O73", "bonds_angstrom": {"Al166": 1.772, "In271": 2.039}, "bond_angles_degrees": [121.2], "iao_charge": -0.61, "iao_charge_in_the_clean_stack": -0.95}, {"atom": "O135", "bonds_angstrom": {"Al181": 1.794, "Ga5": 2.036, "Ga32": 2.272}, "bond_angles_degrees": [89.6, 132.3, 136.8], "iao_charge": -0.68, "iao_charge_in_the_clean_stack": -0.84}, {"atom": "Al161", "bonds_angstrom": {"O244": 1.768, "O71": 1.778, "O217": 1.787, "O79": 1.8}, "bond_angles_degrees": [90.2, 98.3, 104.2, 105.4, 105.6, 145.6], "iao_charge": 1.36, "iao_charge_in_the_clean_stack": 1.34}, {"atom": "O255", "bonds_angstrom": {"Al191": 1.749, "Al175": 1.768}, "bond_angles_degrees": [119.0], "iao_charge": -0.9, "iao_charge_in_the_clean_stack": -0.88}, {"atom": "Al162", "bonds_angstrom": {"O222": 1.742, "O207": 1.804, "O123": 1.817, "O212": 1.831}, "bond_angles_degrees": [83.5, 89.1, 113.6, 114.2, 122.2, 136.1], "iao_charge": 1.35, "iao_charge_in_the_clean_stack": 1.33}, {"atom": "O269", "bonds_angstrom": {"Al170": 1.73, "Al144": 1.746, "Al165": 2.02}, "bond_angles_degrees": [92.5, 127.9, 139.0], "iao_charge": -0.9, "iao_charge_in_the_clean_stack": -0.91}], "new_bonds_angstrom": {"O73–In271": 2.04, "O89–In271": 2.21, "Al165–O269": 2.02, "O194–In271": 2.03, "O244–In271": 2.0}, "broken_bonds_angstrom": {"Al161–O255": 2.57, "Al162–O269": 2.66}, "largest_move_of_a_host_atom_angstrom": {"within 5 Å": 0.56, "beyond": 0.5}, "hirshfeld_spins": {"O73": 0.55, "O135": 0.39}, "hyperfine_couplings_MHz": [{"atom": "O73", "isotope": "O-17", "isotropic": -68.1, "principal_values": [-261.1, 26.8, 30.0]}, {"atom": "O135", "isotope": "O-17", "isotropic": -68.4, "principal_values": [-205.1, -0.9, 0.9]}, {"atom": "In271", "isotope": "In-115", "isotropic": -142.5, "principal_values": [-147.3, -142.6, -137.7]}, {"atom": "Al166", "isotope": "Al-27", "isotropic": -19.2, "principal_values": [-20.6, -19.6, -17.3]}], "localised_orbitals": [{"eV": 2.54, "spin": "down", "filling": 0.0, "share_on_the_near_atoms": 0.92, "largest_shares": {"O73": 0.51, "O135": 0.35}}], "included_correction_for_periodic_images_eV": 0.07, "near_atoms_angstrom": {"In271": [0.0, -0.06, 0.03], "O194": [1.12, 1.29, 1.07], "O244": [0.86, -1.28, -1.31], "O73": [-1.78, 0.54, 0.82], "O89": [0.0, -1.44, 1.75], "O236": [-0.18, 2.18, -1.28], "O255": [-2.22, -1.18, -1.4], "Al181": [0.06, 2.34, 1.99], "Al161": [-0.08, -1.32, -2.81], "O217": [-0.5, 0.4, -3.11], "Al177": [2.75, 1.56, 0.49], "O135": [-1.09, 1.21, 2.78], "O222": [3.24, 0.17, -0.39], "Al166": [-2.42, 2.16, 0.5], "Al165": [2.58, -1.91, -0.98], "Al151": [-1.6, 1.76, -2.43], "O97": [2.64, -2.07, 0.9], "Ga5": [-1.16, -0.79, 3.18], "Al191": [-2.45, -2.56, -0.36], "Al175": [-3.63, -0.47, -2.2], "O71": [-0.6, -3.01, -3.0], "O212": [3.35, -1.2, -2.49], "O79": [1.13, -1.26, -4.14], "Al162": [4.37, 0.11, -1.72], "Ga32": [-3.3, 1.37, 3.28], "Al170": [4.4, -2.06, 1.03], "O123": [-4.89, 0.3, -1.23], "O269": [4.53, -2.33, -0.67], "O207": [4.63, 1.71, -2.51], "Al144": [-5.31, -2.95, -1.82]}}, "change of HSE06's formation energy in a cell of twice the area, eV": 0.01, "higher_forms_without_the_electronic_search": {"r²SCAN": [{"eV_higher": 0.06, "net_spin_moment_mu_B": 1, "new_bonds_angstrom": {"O73–In271": 2.05, "O82–Al176": 2.15, "O89–In271": 2.28, "O194–In271": 2.04, "O236–In271": 2.39, "O244–In271": 2.01}, "broken_bonds_angstrom": {"O82–Al149": 2.61}}, {"eV_higher": 0.27, "net_spin_moment_mu_B": 1, "new_bonds_angstrom": {"O73–Al151": 1.97, "O73–In271": 2.01, "O82–Al176": 2.17, "O89–In271": 2.07, "O139–Al141": 2.06, "Al165–O269": 2.05, "O194–In271": 2.05, "O244–In271": 2.02}, "broken_bonds_angstrom": {"O82–Al149": 2.55, "Al141–O219": 2.58, "Al162–O269": 2.51}}]}}, {"charge": "0", "formation_energy_eV": {"HSE06": 4.43, "HISS": 4.51, "r²SCAN": 4.19}, "in_HSE06": {"net_spin_moment_mu_B": 0, "atoms": [{"atom": "In271", "bonds_angstrom": {"O244": 2.007, "O73": 2.007, "O194": 2.044, "O89": 2.28, "O236": 2.491}, "iao_charge": 1.3}, {"atom": "Ga5", "bonds_angstrom": {"O257": 1.889, "O135": 1.923, "O89": 1.927, "O121": 2.011, "O73": 2.167}, "iao_charge": 1.12, "iao_charge_in_the_clean_stack": 1.11}, {"atom": "O96", "bonds_angstrom": {"Ga19": 1.756, "Al143": 1.796}, "bond_angles_degrees": [130.8], "iao_charge": -0.87, "iao_charge_in_the_clean_stack": -0.81}, {"atom": "Ga32", "bonds_angstrom": {"O80": 1.842, "O256": 1.854, "O257": 1.87, "O209": 1.89}, "bond_angles_degrees": [80.9, 98.4, 107.1, 113.3, 114.6, 140.0], "iao_charge": 1.13, "iao_charge_in_the_clean_stack": 1.13}, {"atom": "O135", "bonds_angstrom": {"Al181": 1.74, "Ga5": 1.923, "Ga34": 2.108}, "bond_angles_degrees": [95.1, 117.0, 142.8], "iao_charge": -0.85, "iao_charge_in_the_clean_stack": -0.84}, {"atom": "Zn49", "bonds_angstrom": {"O109": 1.883, "O94": 2.006, "O63": 2.007, "O88": 2.147}, "bond_angles_degrees": [74.6, 83.9, 112.9, 115.6, 118.7, 127.9], "iao_charge": 1.54, "iao_charge_in_the_clean_stack": 1.54}, {"atom": "O80", "bonds_angstrom": {"Ga32": 1.842, "Al148": 1.907, "In26": 2.129}, "bond_angles_degrees": [99.1, 100.1, 124.3], "iao_charge": -0.88, "iao_charge_in_the_clean_stack": -0.93}, {"atom": "O82", "bonds_angstrom": {"Al172": 1.888, "Al153": 1.898, "Al171": 2.078, "Al176": 2.238}, "bond_angles_degrees": [86.0, 90.8, 92.4, 95.5, 96.3, 172.9], "iao_charge": -0.87, "iao_charge_in_the_clean_stack": -0.87}], "new_bonds_angstrom": {"Ga5–O73": 2.17, "Ga34–O135": 2.11, "Zn49–O88": 2.15, "O73–In271": 2.01, "O89–In271": 2.28, "Al165–O269": 2.05, "O194–In271": 2.04, "O236–In271": 2.49, "O244–In271": 2.01}, "broken_bonds_angstrom": {"Ga5–O96": 2.67, "Ga32–O135": 2.69, "Zn49–O80": 2.46, "O82–Al149": 2.54, "Al161–O255": 2.41, "Al162–O269": 2.61}, "largest_move_of_a_host_atom_angstrom": {"within 5 Å": 0.71, "beyond": 0.51}, "included_correction_for_periodic_images_eV": -0.05, "near_atoms_angstrom": {"In271": [0.0, 0.0, 0.0], "O244": [0.83, -1.27, -1.32], "O73": [-1.66, 0.5, 1.0], "O194": [1.12, 1.31, 1.11], "O89": [0.0, -1.42, 1.79], "O236": [-0.16, 2.13, -1.28], "O255": [-2.21, -1.22, -1.5], "Al161": [-0.17, -1.32, -2.78], "Ga5": [-1.12, -0.34, 2.92], "Al181": [0.1, 2.4, 2.06], "Al166": [-2.39, 2.03, 0.58], "Al177": [2.74, 1.56, 0.5], "O217": [-0.55, 0.39, -3.13], "O222": [3.23, 0.17, -0.39], "Al165": [2.54, -1.91, -0.97], "Al151": [-1.62, 1.74, -2.39], "O97": [2.61, -2.04, 0.91], "O135": [-0.75, 1.51, 3.29], "Al143": [-0.87, -3.33, 1.74], "O257": [-2.96, -0.31, 3.35], "O96": [-0.83, -2.94, 3.49], "O209": [-3.73, 2.26, 1.67], "O121": [-0.67, -0.45, 4.88], "Ga32": [-3.45, 1.5, 3.38], "In26": [4.29, 0.2, 3.47], "Ga34": [-1.0, 1.34, 5.37], "O256": [-2.74, 1.95, 5.03], "Al148": [5.44, 2.5, 1.75], "Ga19": [-0.62, -3.98, 4.89], "O80": [-5.27, 1.76, 3.48], "O94": [4.61, 3.98, 2.56], "O109": [-3.37, 4.22, 3.99], "Al176": [-5.31, -1.65, -4.81], "Zn49": [-5.24, 4.12, 4.2], "Al171": [3.35, -2.4, -6.74], "O88": [4.71, -5.01, 4.07], "Al153": [-4.02, -0.86, -7.2], "O63": [4.73, 3.89, 5.9], "O82": [5.29, -1.71, -7.01], "Al172": [-5.08, -3.47, -7.27]}}, "change of HSE06's formation energy in a cell of twice the area, eV": -0.09}], "to_add_to_HSE06's_formation_energies_eV": {"with Al from amorphous Al₂O₃ that is in equilibrium with the element O": -7.49}, "charges_tried_and_not_held": {"HSE06": {"−1": "an electron lay in the stack's own empty states, wholly or in part"}, "r²SCAN": {"−1": "an electron lay in the stack's own empty states, wholly or in part"}}, "agreement_of_the_functionals": {"formation_energies_of_one_sign": "3 of 3"}, "run_times": ["r²SCAN relaxation in our DFT code, 14 runs (270 atoms): 85 to 1,847 s each on 16 vCPUs (AMD EPYC, AMD EPYC 9755, Intel Xeon, Intel Xeon 6975P-C).", "search of the defect's forms with the learned potential PET-MAD, 2 runs (270 atoms): 202 to 363 s each on 16 vCPUs (AMD EPYC, Intel Xeon).", "r²SCAN single point with a search for lower states in our DFT code (270 atoms): 137 s on 16 vCPUs (AMD EPYC).", "r²SCAN rough single points on the proposed forms in our DFT code, 4 runs (270 atoms): 173 to 320 s each on 16 vCPUs (AMD EPYC, Intel Xeon).", "relaxations with a learned potential, and not DFT, 6 runs (270 atoms): 9 to 17 s each on one shared H100.", "r²SCAN relaxation in our DFT code, 4 runs (270 atoms): 13 to 20 s each on one H100.", "r²SCAN single point with a search for lower states in our DFT code, 3 runs (270 atoms): 12 to 19 s each on one H100.", "HSE06 relaxation in our DFT code, 2 runs (270 to 540 atoms): 25 to 29 s each on one H200.", "HSE06 single point with a search for lower states in our DFT code (270 atoms): 588 s on 32 vCPUs (AMD EPYC).", "HSE06 relaxation in our DFT code, 6 runs (270 to 540 atoms): 21 to 112 s each on one H100.", "HSE06 relaxation in our DFT code (270 atoms): 565 s on 16 vCPUs (AMD EPYC).", "HSE06 single point with a search for lower states in our DFT code, 4 runs (270 atoms): 37 to 45 s each on one H100.", "HISS single point with a search for lower states in our DFT code, 3 runs (270 atoms): 50 to 66 s each on one H100.", "HISS single point with a search for lower states in our DFT code (270 atoms): 559 s on 32 vCPUs (AMD EPYC).", "TASK single point with a search for lower states in our DFT code, 3 runs (270 atoms): 13 to 18 s each on one H100.", "TASK single point with a search for lower states in our DFT code (270 atoms): 145 s on 16 vCPUs (AMD EPYC)."]}